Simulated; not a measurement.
{"formula": "Ni9GaAl2", "space_group": "P4/mmm", "property": "plasma frequency and Fermi velocity", "method": {"name": "r²SCAN", "program": "The DFT code and BoltzTraP2 26.3.1", "known_error": "In our tests on 28 metals, its plasma frequencies missed the measured ones by 13% in the median and were mostly too high, most of all in the magnets Fe and FeSn, at 1.7 and 2.6 times the measured."}, "notes": ["BoltzTraP2 interpolated the bands from 371 irreducible k-points. The sums over the Fermi surface are at 300 K, without spin–orbit coupling. The plasma frequency is Drude's, unscreened. All electrons are taken to have one mean free path λ, which isn't calculated. Correlations that make electrons heavier are left out.", "These are the figures of the magnetic order that is given, and can change much with that order.", "The remaining notes are on the crystal's structure and ground state.", "r²SCAN can give a metal moments that are too large, or that the real one lacks, and can choose the wrong order."], "values": {"plasma_frequency_eV": 4.03, "rms_fermi_velocity_1e5_m_per_s": 3.73, "resistivity_times_mean_free_path_1e-16_ohm_m2": 12.7, "lowest_plasma_frequency_eV": 3.81, "highest_plasma_frequency_eV": 4.14, "resistivity_times_mean_free_path_along_best_axis_1e-16_ohm_m2": 12.1, "resistivity_times_mean_free_path_along_worst_axis_1e-16_ohm_m2": 14.1, "spin_polarisation_of_current_percent": 4}, "structure": {"cell": {"a": 3.53, "c": 10.597}, "sites": [["Ni", "1a", 0, 0, 0], ["Ni", "2e", 0, 0.5, 0.5], ["Ni", "2g", 0, 0, 0.3335], ["Ni", "4i", 0, 0.5, 0.1674], ["Ga", "1c", 0.5, 0.5, 0], ["Al", "2h", 0.5, 0.5, 0.3336]], "relaxed_in": "r²SCAN", "starting_structure": "a calculated one from the Alexandria database"}, "ground_state": {"method": "r²SCAN", "program": "dft", "energy_above_hull_meV_per_atom": 0, "magnetic_order": "ferromagnetic"}, "notes_on_the_results": {"notes": ["The plasma frequency is 4.14 eV in the ab plane and 3.81 along c, with a root mean square of 4.03.", "The resistivity times λ is 12.1 × 10⁻¹⁶ Ω m² in the ab plane and 14.1 along c, with a harmonic mean of 12.7.", "The mean plasma frequency is 2.91 eV for the majority spin and 2.79 eV for the minority spin, which add in squares. In these sums the two spins have 0.10 and 0.39 states per eV and atom, with root-mean-square velocities of 5.88 and 2.90 × 10⁵ m/s. With one relaxation time, the current's spin polarisation is 4%, in favour of the majority spin."]}, "run_times": {"this_property": ["r²SCAN single point with band energies, 5 runs (12 atoms, 726 k-points, spin-polarised): from 21 s (bands at 72 k-points) to 55 s (bands at 320 k-points) on 16 vCPUs (AMD EPYC), summing to 2.8 min.", "BoltzTraP2, band interpolation and Boltzmann transport, 3 runs (12 atoms): from 8 s (25 bands, 164 irreducible k-points) to 10 s (25 bands, 371 irreducible k-points) on 4 vCPUs (AMD EPYC), summing to 27 s.", "Together these used 47 vCPU-minutes."]}}